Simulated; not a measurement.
{"formula": "C22H20Ag2F6N4O6S2", "space_group": "P-1", "property": "spin–orbit splittings at the band edges", "method": {"name": "r²SCAN with spin–orbit coupling", "program": "dft", "known_error": "In our tests on 11 semiconductors with no atom heavier than tellurium, r²SCAN's split-off energies were typically 5% under the measured ones (in Carrier and Wei, arXiv:cond-mat/0403409), while its gaps are usually too narrow, and its spin splittings have had only one test against measurement (Sakano et al., arXiv:1205.3005)."}, "notes": ["The bands, and so the gap, were made self-consistent with spin–orbit coupling, with no atom moved.", "The crystal has an inversion, which with time reversal keeps every level twofold, so no band's spins are split.", "Coordinates of k are in the reciprocal axes of the conventional cell.", "The remaining notes are on the crystal's structure and ground state.", "r²SCAN+rVV10 puts Cu's and Ag's filled d levels too high, so such a compound's gap is typically 0.6 to 1.1 eV too narrow, and can close."], "structure": {"cell": {"a": 7.692, "b": 8.94, "c": 10.012, "alpha": 76.92, "beta": 84.91, "gamma": 69.18}, "sites": [["Ag", "2i", 0.1168, 0.1476, 0.3836], ["C", "2i", 0.1497, 0.3203, 0.9664], ["C", "2i", 0.1974, 0.5479, 0.8039], ["C", "2i", 0.2154, 0.181, 0.0679], ["C", "2i", 0.2299, 0.5679, 0.3554], ["C", "2i", 0.2691, 0.4053, 0.9078], ["C", "2i", 0.3985, 0.1253, 0.1136], ["C", "2i", 0.4543, 0.3485, 0.95], ["C", "2i", 0.4576, 0.8903, 0.6124], ["C", "2i", 0.4645, 0.9758, 0.2261], ["C", "2i", 0.4826, 0.7911, 0.9477], ["C", "2i", 0.4839, 0.8594, 0.4688], ["O", "2i", 0.0804, 0.8642, 0.4021], ["O", "2i", 0.1131, 0.2523, 0.691], ["O", "2i", 0.1255, 0.8313, 0.1637], ["N", "2i", 0.1295, 0.665, 0.722], ["N", "2i", 0.4277, 0.0154, 0.3654], ["H", "2i", 0.009, 0.3615, 0.9298], ["H", "2i", 0.126, 0.1108, 0.1092], ["H", "2i", 0.3103, 0.9585, 0.6309], ["H", "2i", 0.3378, 0.8375, 0.9175], ["H", "2i", 0.3701, 0.2106, 0.5493], ["H", "2i", 0.3864, 0.0888, 0.7851], ["H", "2i", 0.3898, 0.8939, 0.2213], ["H", "2i", 0.3981, 0.7898, 0.4558], ["H", "2i", 0.4525, 0.5883, 0.0978], ["H", "2i", 0.5028, 0.2263, 0.3142], ["S", "2i", 0.0612, 0.7765, 0.2998], ["F", "2i", 0.1882, 0.4979, 0.4797], ["F", "2i", 0.2267, 0.4753, 0.2668], ["F", "2i", 0.4049, 0.5665, 0.357]], "relaxed_in": "r²SCAN+rVV10", "starting_structure": "a measured one from the Crystallography Open Database"}, "values": {"r²SCAN_gap_without_the_coupling_eV": 3.05, "r²SCAN_gap_with_the_coupling_eV": 3.03, "valence_top_at": "Γ", "conduction_bottom_at": "near k = (−0.17, 0.12, 0.04)", "valence_spin_splitting_meV": 0, "valence_spin_splitting_coefficient_α_eV_Å": 0, "conduction_spin_splitting_meV": 0, "conduction_spin_splitting_coefficient_α_eV_Å": 0}, "ground_state": {"method": "r²SCAN+rVV10", "program": "dft", "energy_above_hull_meV_per_atom": 322, "magnetic_order": "none"}, "notes_on_the_results": {"notes": ["Without the coupling, neither edge is a threefold level that lies clear of the other bands, so no split-off energy is given.", "The remaining notes are on the crystal's structure and ground state.", "Its volume ends 5% smaller than in the measured structure from which it began. The calculation leaves out thermal and zero-point expansion."]}, "run_times": {"this_property": ["r²SCAN single point, 2 runs (62 atoms): 11 s (18 k-points) and 28 s (75 k-points) on 16 vCPUs (AMD EPYC).", "r²SCAN single point with band energies, 3 runs (62 atoms, 18 k-points): from 11 s (bands at 15 k-points) to 32 s (bands at 94 k-points) on 16 vCPUs (AMD EPYC), summing to 63 s.", "r²SCAN+SOC single point with band energies (62 atoms, 18 k-points, with a search for the band edges over many further k-points): 46 s on 16 vCPUs (AMD EPYC).", "Together these used 39 vCPU-minutes."]}}